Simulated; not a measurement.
{"formula": "Rb2PbCl6", "space_group": "Fm-3m", "property": "effective masses", "method": {"name": "r²SCAN+rVV10 without spin–orbit coupling or phonons, as the bare bands' conductivity masses, averaged over each edge's carriers at 300 K", "program": "The DFT code and BoltzTraP2 26.3.1", "known_error": "In our tests against HSE06 with spin–orbit coupling, r²SCAN's mean masses were 8% off for the electrons of 12 semiconductors and 13% off for the holes of nine, which were mostly too light."}, "notes": ["The distance to the next band is the least at one k-point, among the states within 0.1 eV of the edge.", "Spin–orbit coupling splits a degenerate valence top, and in our tests on nine cubic crystals made the holes' density-of-states mass 1.8 times lighter.", "The remaining notes are on the crystal's structure and ground state.", "The gap of a halide in r²SCAN+rVV10 is typically 25 to 35% too narrow, by our tests."], "values": {"electron_mass_mₑ": 0.42, "electron_density_of_states_mass_mₑ": 0.4, "effective_density_of_conduction_states_at_300_K_per_cm3": 6.4e+18, "conduction_bottom_at": "Γ", "distance_to_the_next_conduction_band_eV": 4.89, "hole_mass_mₑ": 2.1, "hole_density_of_states_mass_mₑ": 7.8, "effective_density_of_valence_states_at_300_K_per_cm3": 5.5e+20, "valence_top_at": "Γ", "distance_to_the_next_valence_band_eV": 0.0}, "structure": {"cell": {"a": 10.131}, "sites": [["Rb", "8c", 0.25, 0.25, 0.25], ["Pb", "4a", 0, 0, 0], ["Cl", "24e", 0.2499, 0, 0]], "relaxed_in": "r²SCAN+rVV10", "starting_structure": "a measured one from the Crystallography Open Database"}, "ground_state": {"method": "r²SCAN+rVV10", "program": "dft", "energy_above_hull_meV_per_atom": 0, "magnetic_order": "none"}, "notes_on_the_results": {"notes": ["Three bands meet at the valence top."]}, "run_times": {"this_property": ["r²SCAN+rVV10 single point with band energies, 2 runs (9 atoms, 4×4×4 k-mesh): 4 s (bands at 10 k-points) and 5 s (bands at 16 k-points) on 4 vCPUs (AMD EPYC).", "r²SCAN+rVV10 single point with band energies, 4 runs (9 atoms, 4×4×4 k-mesh): from 5 s (bands at 84 k-points) to 13 s (bands at 320 k-points) on 16 vCPUs (AMD EPYC), summing to 34 s.", "BoltzTraP2, band interpolation and Boltzmann transport (9 atoms, 9 bands, 280 irreducible k-points): 9 s on 4 vCPUs (Intel Xeon).", "Together these used 10 vCPU-minutes."]}}